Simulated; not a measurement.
{"formula": "Mg2GaVO6", "space_group": "R3", "property": "elastic stiffness", "method": {"name": "r²SCAN, from the stresses under strains of about 1% with the atoms relaxed, at 0 K", "program": "dft", "known_error": "In our tests of r²SCAN on semiconductors and insulators without moments, the bulk modulus was typically 6% from the measured one (167 crystals), and the shear modulus 4%, mostly too high (57)."}, "notes": ["The constants are the independent ones, in Voigt's notation, with x along a and y in the plane of a and b.", "The first three moduli are a polycrystal's, as Hill's means of Reuss's and Voigt's bounds, and they give the sound speeds and the Debye temperature. The hydrostatic bulk modulus is a single crystal's, in the limit of zero pressure. The minimum conductivity is Cahill's estimate of what vibrations alone would carry in the same solid fully disordered, at high temperature, and isn't the crystal's.", "An elastically stable crystal can still have unstable vibrations.", "The remaining notes are on the crystal's structure and ground state.", "In our tests on thirteen oxides of pentavalent V, the gap in r²SCAN was from 13% narrower than the measured one to 30% wider, and more often wider."], "caution": "Some of these results are doubtful; see the notes after them.", "structure": {"cell": {"a": 5.047, "c": 13.56}, "sites": [["Mg", "3a", 0, 0, 0], ["Mg", "3a", 0, 0, 0.4943], ["Ga", "3a", 0, 0, 0.7234], ["V", "3a", 0, 0, 0.21], ["O", "9b", 0.0047, 0.3748, 0.9326], ["O", "9b", 0.0438, 0.682, 0.77]], "relaxed_in": "r²SCAN", "starting_structure": "a calculated one from the Alexandria database"}, "values": {"bulk_modulus_GPa": 104, "shear_modulus_GPa": 36.0, "young_modulus_GPa": 96.7, "poisson_ratio": 0.34, "elastically_stable": true, "elastic_constants_GPa": {"C11": 260, "C12": 99.8, "C13": 22.1, "C33": 172, "C44": 28.1, "C14": 40.1, "C15": 16.6}, "density_g_per_cm3": 4.42, "hydrostatic_bulk_modulus_GPa": 98.8, "bulk_modulus_bounds_GPa": [98.8, 109], "shear_modulus_bounds_GPa": [8.2, 63.7], "universal_anisotropy_index": 34, "bulk_over_shear_modulus": 2.89, "young_moduli_along_x_y_z_GPa": [48.2, 48.2, 169], "linear_compressibilities_along_x_y_z_per_TPa": [2.46, 2.46, 5.19], "longitudinal_sound_speed_km_per_s": 5.86, "transverse_sound_speed_km_per_s": 2.85, "mean_sound_speed_km_per_s": 3.21, "debye_temperature_K": 443, "minimum_lattice_thermal_conductivity_W_per_m_K": 1.4}, "ground_state": {"method": "r²SCAN", "program": "dft", "energy_above_hull_meV_per_atom": 101, "magnetic_order": "none"}, "notes_on_the_results": {"notes": ["The crystal is so anisotropic that its polycrystal's shear modulus, and what follows from that, is only a rough guide."]}, "run_times": {"this_property": ["r²SCAN relaxation in a fixed cell for the elastic constants, 5 runs (10 atoms, 6×6×6 k-mesh): from 6 s (2 steps) to 28 s (6 steps) on 16 vCPUs, summing to 89 s."]}}